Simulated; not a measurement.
{"formula": "SrPt3Si2", "space_group": "P6/mmm", "property": "relaxed structure and formation energy", "method": {"name": "r²SCAN", "program": "our DFT code", "known_error": "On alloys and other crystals with few anions or none in our tests, it missed measured formation enthalpies by 0.05 eV per atom and volumes by 1.5% on average. Its competing phases and elements may have used any of our builds. Put on one zero, their energies agreed within 0.13 meV per atom in nine of ten, but about one magnetic run in fifty ended in another state."}, "notes": ["A learned potential took the relaxation's first steps, and DFT finished it. No distortion of lower symmetry was looked for, except any that an order of spins or orbitals brings, so the crystal may be unstable against one.", "The values with spin–orbit coupling rest on a further run, with no atom moved. All the others leave it out. In our tests on six compounds, our DFT code and VASP differed by 0.01 eV per atom on average in the coupling's effect on the formation energy.", "The hull is built from a list of measured and predicted phases of these elements, in the same method. Most of those were relaxed by a learned potential and then loosely by DFT, which in a few left the potential's cell as it was.", "In our tests the cohesive energies of 22 transition metals missed by 0.4 eV per atom on average, and a compound carries its elements' errors in proportion.", "The states at the Fermi level are averaged over about 0.1 eV.", "The formation energy is relative to fcc Sr (ferromagnetic in r²SCAN, unlike the real metal; the moments lower that metal by about 8 meV per Sr atom), fcc Pt and diamond Si.", "Our list of phases has no other structure of this formula, so none was compared."], "structure": {"cell": {"a": 5.715, "c": 3.737}, "sites": [["Sr", "1a", 0, 0, 0], ["Pt", "3g", 0.5, 0, 0.5], ["Si", "2c", "1/3", "2/3", 0]], "relaxed_in": "r²SCAN", "before_relaxation": {"source": "a calculated one from the Alexandria database", "space_group": "P6/mmm", "cell": {"a": 5.715, "c": 3.802}, "sites": [["Sr", "1a", 0, 0, 0], ["Pt", "3g", 0.5, 0, 0.5], ["Si", "2c", "1/3", "2/3", 0]]}}, "values": {"formation_energy_eV_per_atom": -0.892, "energy_above_hull_meV_per_atom": 67, "cohesive_energy_eV_per_atom": 5.59, "band_gap_eV": 0.0, "states_at_fermi_level_per_eV_per_atom": 0.6, "unenhanced_sommerfeld_coefficient_mJ_per_K2_per_mol_of_atoms": 1.41, "density_g_per_cm3": 11.45, "volume_Å3_per_atom": 17.62, "magnetic_order": "none", "formation_energy_with_spin_orbit_eV_per_atom": -0.87, "band_gap_with_spin_orbit_eV": 0.0, "states_at_fermi_level_with_spin_orbit_per_eV_per_atom": 0.57, "dimensions_of_bonding": 3, "is_polar": false, "nearest_neighbours_Å": {"Pt–Si": 2.49, "Sr–Si": 3.3}, "neighbours": {"Sr": "6 Si at 3.30 Å, 12 Pt at 3.41 Å and 2 Sr at 3.74 Å", "Pt": "4 Si at 2.49 Å, 4 Pt at 2.86 Å and 4 Sr at 3.41 Å", "Si": "6 Pt at 2.49 Å, 3 Si at 3.30 Å and 3 Sr at 3.30 Å"}, "lowest_mixture_of_other_formulas": [{"formula": "Sr2Pt7Si4", "space_group": "Pnma", "share_of_atoms": 0.722, "formation_energy_eV_per_atom": -0.942, "structure_is_by_analogy": true}, {"formula": "SrPt2Si2", "space_group": "C2/c", "share_of_atoms": 0.278, "formation_energy_eV_per_atom": -1.004, "structure_is_from": "our own calculations"}], "energy_above_that_mixture_meV_per_atom": 67}, "notes_on_the_results": {"notes": ["The relaxed crystal is itself among the listed phases, one from Alexandria.", "No lower state came from starting with parallel spins."]}, "run_times": {"relaxation_and_ground_state": ["The learned potential PET-MAD, first guess at the structure, which DFT may not use (6 atoms): 12 s on 4 vCPUs (AMD EPYC).", "Our DFT code, r²SCAN single point, 5 runs (6 atoms): from 6 s (360 k-points, light settings) to 13 s (360 k-points, spin-polarised, light settings) on 4 vCPUs (AMD EPYC), summing to 50 s.", "Our DFT code, r²SCAN relaxation (6 atoms, 490 k-points, 5 steps): 13 s on 4 vCPUs (AMD EPYC).", "Our DFT code, r²SCAN single point with band energies (6 atoms, 539 k-points, bands at 190 k-points): 11 s on 4 vCPUs (AMD EPYC).", "Our DFT code, r²SCAN single point with density of states (6 atoms, 200 k-points, 1,600-point k-mesh for the density of states): 9 s on 4 vCPUs (AMD EPYC).", "Our DFT code, r²SCAN+SOC single point with density of states (6 atoms, 200 k-points, 1,600-point k-mesh for the density of states): 11 s on 16 vCPUs (AMD EPYC).", "Together these used 9.3 vCPU-minutes."]}}